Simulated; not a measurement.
{"formula": "BaLaMnNbO6", "space_group": "P1", "property": "orbital make-up of the electronic states", "method": {"name": "r²SCAN+U (U = 1.7 eV on Mn), with Löwdin's projections of the states", "program": "our DFT code", "known_error": "In our tests on eleven compounds of Cr to Ni, VASP's U, which acts on other orbitals than our DFT code's, gave the d states 1 to 9 points more of the valence edge, in one made the lowest empty state another band's, and moved the d states' centre up by up to 0.4 eV and the anion's p down by up to 0.6 in the five where those were compared, while another choice of orbitals often changes a share by 10 to 60% of itself."}, "notes": ["Our DFT code projects the states on free atoms' orbitals, made orthogonal by Löwdin's method, and our own script averages over energy, so counts and shares are approximate.", "A shell's centre is the mean energy of the middle 80% of its filled states, over all its element's atoms, and its marks are the means around their 10% and 90% points. Its count includes its share of the bonds, so a formally empty shell has one too.", "What a shell has below the lowest energy that is counted, as in the 2s bands of N, O and F, is left out, so its count can be short.", "Energies are from the valence-band top, and states are counted down to −12 eV, or −17 for Ba 5p. A shell may have gaps between its marks, so its centre is a mean and needn't be a level. Weight in a distant band can pull a mark far out, and the centre too.", "The U lowers the filled states of the shell that it acts on and raises the empty ones, so these figures depend on its size.", "The shares of the highest filled and the lowest empty state are means over any states that are degenerate with them. Those within 0.3 eV can differ, since a flatter band nearby can outweigh that state.", "The rest of the states lies in shells that aren't named, such as most elements' outer s, or in no orbital, as between the atoms. Most metals' empty p shells aren't projected on, so their neighbours' counts and shares take in part of that weight.", "The empty d shell of Ba is projected on for the shares, and not for the counts.", "The d shells of Ba and La are wide enough to take in part of the neighbours' states, so their weight in the filled states can be too high.", "The f shell of La is empty in the free atom, so its count is mixed in from other states, and its weight in the filled states depends much on the projection.", "r²SCAN puts the empty f levels of La too low, so their share of the lowest empty states can be too high.", "These states are calculated without spin–orbit coupling, which would split Ba 5p.", "The remaining notes are on the crystal's structure and ground state.", "In our tests on oxides of divalent Mn or Ni, the gap in r²SCAN with a U was mostly too narrow, by up to 1.8 eV.", "r²SCAN+U can choose the wrong magnetic order, or give one to a crystal that really has none."], "caution": "The crystal's structure or ground state is in some doubt; see the notes after the results.", "structure": {"cell": {"a": 5.767, "b": 5.76, "c": 5.759, "alpha": 90.42, "beta": 119.45, "gamma": 119.49}, "sites": [["Ba", "1a", 0, 0, 0], ["La", "1a", 0.0035, 0.5163, 0.4869], ["Mn", "1a", 0.5026, 0.2529, 0.75], ["Nb", "1a", 0.5025, 0.7498, 0.2528], ["O", "1a", 0.0226, 0.5321, 0.0577], ["O", "1a", 0.4651, 0.5467, 0.5311], ["O", "1a", 0.4629, 0.9168, 0.95], ["O", "1a", 0.4957, 0.4598, 0.0626], ["O", "1a", 0.5923, 0.0866, 0.4827], ["O", "1a", 0.984, 0.9446, 0.4821]], "relaxed_in": "r²SCAN+U (U = 1.7 eV on Mn)", "starting_structure": "a calculated one from the Alexandria database"}, "values": {"filled_shells": {"Ba 5p": {"electrons_per_atom": 5.9, "centre_eV": -11.58, "lower_mark_eV": -11.8, "upper_mark_eV": -9.9}, "La 5d": {"electrons_per_atom": 1.2, "centre_eV": -3.86, "lower_mark_eV": -5.5, "upper_mark_eV": -2.2}, "La 4f": {"electrons_per_atom": 0.2, "centre_eV": -2.96, "lower_mark_eV": -4.8, "upper_mark_eV": -1.7}, "Mn 3d": {"electrons_per_atom": 5.2, "centre_eV": -2.39, "lower_mark_eV": -4.8, "upper_mark_eV": -0.2}, "Nb 4d": {"electrons_per_atom": 2.6, "centre_eV": -4.77, "lower_mark_eV": -5.7, "upper_mark_eV": -3.0}, "O 2p": {"electrons_per_atom": 5.0, "centre_eV": -3.32, "lower_mark_eV": -5.3, "upper_mark_eV": -1.8}}, "shares_within_0.3_eV_of_the_valence_band_top_percent": {"Mn 3d": 51, "O 2p": 40, "Nb 4d": 3, "La 5d": 1, "the rest": 5}, "shares_within_0.3_eV_of_the_conduction_band_bottom_percent": {"Nb 4d": 59, "O 2p": 15, "La 5d": 9, "La 4f": 6, "Mn 3d": 4, "Ba 5d": 2, "the rest": 5}, "shares_of_the_highest_filled_state_percent": {"Mn 3d": 51, "O 2p": 42, "Nb 4d": 1, "the rest": 5}, "shares_of_the_lowest_empty_state_percent": {"Nb 4d": 60, "O 2p": 11, "La 5d": 10, "La 4f": 6, "Mn 3d": 5, "Ba 5d": 2, "the rest": 5}}, "ground_state": {"method": "r²SCAN+U", "program": "our DFT code", "energy_above_hull_meV_per_atom": 21, "magnetic_order": "antiferromagnetic"}, "notes_on_the_results": {"notes": ["The highest energy at which Ba 5p holds most of the states is −11.28 eV, and the next band begins 5.10 eV above that.", "The remaining notes are on the crystal's structure and ground state.", "In rougher runs, whose k-points may differ, another magnetic order lies only 1.7 meV per Mn above the one that is given, and has a gap in r²SCAN+U that is about 0.4 eV narrower."]}, "run_times": {"this_property": ["Our DFT code, r²SCAN+U single point with density of states, 2 runs (20 atoms, 75 k-points, 726-point k-mesh for the density of states, spin-polarised): 5.6 to 8.3 min each on 16 vCPUs (AMD EPYC).", "Of these, the runs added for the analysis of the shells (methods run: r²SCAN+U) used 90 vCPU-minutes.", "Of these, the runs added for the analysis of the band edges (methods run: r²SCAN+U) used 2.2 vCPU-hours.", "A calculation may also rest on runs that weren't added for it."]}}